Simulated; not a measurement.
{"formula": "Y12Fe6Sn", "space_group": "Im-3", "property": "orbital make-up of the electronic states", "method": {"name": "r²SCAN, with Löwdin's projections of the states", "program": "our DFT code", "known_error": "In our tests on 61 crystals, our DFT code and VASP agreed within 0.05 eV on a centre and 1 point on a share nine times in ten, but another choice of orbitals often changes a share by 10 to 60% of itself, and typically moves a centre by 0.1 eV, or by 0.3 for an early metal's d and 0.7 for a metal's p."}, "notes": ["Our DFT code projects the states on free atoms' orbitals, made orthogonal by Löwdin's method, and our own script averages over energy, so counts and shares are approximate.", "A shell's centre is the mean energy of the middle 80% of its filled states, over all its element's atoms, and its marks are the means around their 10% and 90% points. Its count includes its share of the bonds, so a formally empty shell has one too.", "Energies are from the Fermi level, and states are counted down to −12 eV, or −17 for Y 4d, Sn 5s and Sn 5p. A shell may have gaps between its marks, so its centre is a mean and needn't be a level. Weight in a distant band can pull a mark far out, and the centre too.", "Densities of states are of both spins, and are converged to about 5%, except beside narrow peaks and in dips. Those at the Fermi level are averaged over about 0.1 eV, so beside a steep edge they take in its tail.", "The rest of the states lies in shells that aren't named, such as most elements' outer s, or in no orbital, as between the atoms. Most metals' empty p shells aren't projected on, so their neighbours' counts and shares take in part of that weight.", "The d shell of Y is wide enough to take in part of the neighbours' states, so its weight in the filled states and at the Fermi level can be too high.", "These states are calculated without spin–orbit coupling, which would split Sn 5p.", "The remaining notes are on the crystal's structure and ground state.", "r²SCAN puts the magnetic metals Cr, Fe and Co too low in energy beside many of their compounds, so one that has been made can seem unstable, most of all where that element is among its competing phases.", "r²SCAN can give a metal moments that are too large, or that the real one lacks, and can choose the wrong order."], "structure": {"cell": {"a": 9.835}, "sites": [["Y", "24g", 0, 0.1941, 0.297], ["Fe", "12e", 0.1108, 0, 0.5], ["Sn", "2a", 0, 0, 0]], "relaxed_in": "r²SCAN", "starting_structure": "a calculated one from the Alexandria database"}, "values": {"filled_shells": {"Y 4d": {"electrons_per_atom": 2.1, "centre_eV": -1.48, "lower_mark_eV": -3.2, "upper_mark_eV": -0.3}, "Fe 3d": {"electrons_per_atom": 6.8, "centre_eV": -2.23, "lower_mark_eV": -3.6, "upper_mark_eV": -0.8}, "Sn 5s": {"electrons_per_atom": 1.4, "centre_eV": -7.59, "lower_mark_eV": -7.6, "upper_mark_eV": -6.0}, "Sn 5p": {"electrons_per_atom": 3.3, "centre_eV": -2.19, "lower_mark_eV": -3.4, "upper_mark_eV": -1.0}}, "states_at_the_fermi_level_per_eV_per_atom": 0.89, "mean_states_per_eV_per_atom_in_ranges_from_the_fermi_level": {"−1.5 to 0 eV": 1.03, "−0.3 to 0 eV": 0.71, "0 to 0.3 eV": 0.91, "0 to 1.5 eV": 1.12}, "shares_at_the_fermi_level_percent": {"Y 4d": 59, "Fe 3d": 23, "Sn 5p": 2, "the rest": 16}, "states_at_the_fermi_level_per_eV_per_atom_of_its_element": {"Y 4d": 0.84, "Fe 3d": 0.65, "Sn 5s": 0.015, "Sn 5p": 0.3}}, "ground_state": {"method": "r²SCAN", "program": "our DFT code", "energy_above_hull_meV_per_atom": 94, "magnetic_order": "ferromagnetic"}, "notes_on_the_results": {"notes": ["Within 1.5 eV of the Fermi level the density of states, per eV and atom and averaged over about 0.1 eV, is highest (1.64) at −0.90 eV. It stays above half of that from −2.88 to −0.53 eV, which reaches beyond those 1.5 eV. Within 1.5 eV of the Fermi level it is lowest (0.38) at +0.50 eV."]}, "run_times": {"this_property": ["Our DFT code, r²SCAN single point with density of states (19 atoms, 5×5×5 k-mesh, 10×10×10 k-mesh for the density of states, spin-polarised): 78 s on 16 vCPUs (AMD EPYC)."]}}